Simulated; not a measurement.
{"formula": "WSe2", "space_group": "P6_3/mmc", "property": "point defect", "of": {"defect": "interstitial O"}, "method": {"name": "DD-RSH-CAM supercell at one k-point, with the atoms relaxed from where r²SCAN+rVV10 left them after a search in PBEsol, and corrected for its size, with r²SCAN+rVV10's changes of energy in a larger supercell of 114 atoms", "program": "VASP 6.6.1, with our DFT code for the band gap and the permittivities, and pydefect 0.10.1 for the correction", "known_error": "This sort of defect wasn't checked systematically, but donors' levels deeper than 0.1 eV were 0.4 eV from measured ones on average, and anion vacancies' 0.2 eV; those tests had no larger supercell and no relaxation in the hybrid. This method failed a later check on impurities of many sorts, though it would have passed without the cases in Ge. It missed 6 of 24 measured levels, and we allowed at most a fifth. With each missed one put at a band edge, it was off by 19% of the gap on average, and a guess of mid-gap by 28%. That leaves out 82 more, which it hadn't settled or hadn't been run for. Of the 17 in hosts other than Ge it missed 3, and was off by 14%, against that guess's 25%."}, "notes": ["Charges from 0 to −2 were calculated, in a supercell of 54 atoms whose images lie 9.9 Å apart. There, at one mean-value k-point, away from Γ, VASP relaxed ten defect structures with PBEsol, and then, with r²SCAN+rVV10, the best at each charge that the defect held. A relaxation stops, often at its first step in the second functional, once it is predicted to gain under 4 meV more in the first or 8 meV in the second, and that gain is counted. One that runs out of steps may have up to 50 meV left. The size correction (after Kumagai and Oba) uses a static permittivity of 6.4 to 14.6 by axis.", "Only its likeliest places were calculated, so a lower one may have been missed. Only the nearest neighbours are listed, so longer bonds may be left out.", "The remaining notes are on the crystal's structure and ground state.", "The gap in r²SCAN+rVV10 is typically 20 to 30% too narrow, by our tests."], "structure": {"cell": {"a": 3.3, "c": 13.149}, "sites": [["W", "2c", "1/3", "2/3", 0.25], ["Se", "4f", "1/3", "2/3", 0.6233]], "relaxed_in": "r²SCAN+rVV10", "starting_structure": "a measured one from the Crystallography Open Database"}, "values": {"host_band_gap_eV": 1.52, "stable_charges": [0], "further_charges_may_be_stable": true, "transition_levels": []}, "ground_state": {"method": "r²SCAN+rVV10", "program": "our DFT code", "energy_above_hull_meV_per_atom": 0, "magnetic_order": "none"}, "notes_on_the_results": {"notes": ["VASP then relaxed the perfect cell and three of the defect's structures in DD-RSH-CAM, on the same lattice but without dispersion forces. The perfect cell's atoms moved by up to 0.03 Å, which gained 0.22 eV, and the defect's structures were given the same moves beforehand. The valence-band top is the perfect cell's highest level, moved by r²SCAN's step from its k-point to the true top. The gap of 1.52 eV is DD-RSH-CAM's by our DFT code on r²SCAN's structure, plus the 0.02 eV by which relaxing widened it at the cell's k-point. These values leave out spin–orbit coupling, which narrows the ground state's gap by 0.08 eV. DD-RSH-CAM's share of exact exchange falls from 100% at short range to 8% at long range, which is the inverse of the crystal's electronic permittivity, and is half way between at 0.4 Å. Where a band edge is made of d levels whose shell isn't full, DD-RSH-CAM's gap can be far too wide: by 1 to 3 eV in the monoxides from MnO to NiO (Liu et al., 2020, J. Phys.: Condens. Matter 32, 015502). In our tests it is 0.7 eV too wide in TiO₂, whose shell is empty, and in LiCoO₂, whose cobalt has no moment, it is 6.5 eV where HSE06 gives 4.2.", "With r²SCAN+rVV10, VASP also relaxed the states that are stable or nearly so in a larger supercell, of 114 atoms whose images lie 14.4 Å apart, and corrected them likewise. That changed their energies by 0.00 eV at 0 and −0.06 eV at −1. DD-RSH-CAM wasn't run in that cell, and its energies at those charges are given the same changes.", "The defect is neutral at every Fermi level, with no level found in the gap. No positive state was found to be stable in the gap. No negative state was found to be stable in the gap (though the crossing (0/−1) lies only 0.07 eV inside the conduction band).", "Counting from the valence-band top, the study from r²SCAN+rVV10's energies, in HSE06's gap of 1.5 eV, has no level in the gap.", "At a charge of 0, it has 3 W at 1.98 Å.", "The defect's own relaxation in DD-RSH-CAM gained 0.00 eV at 0, 0.00 eV at −1 and 0.01 eV at −2.", "No run was made at a positive charge, since the search stops where PBEsol shows no level of the defect's own for more holes, so such a state isn't ruled out.", "The functionals r²SCAN+rVV10, HSE06 and DD-RSH-CAM agree that this defect stays neutral, with no donor or acceptor level. Further charges may be stable in each. These results aren't independent: each hybrid starts from r²SCAN+rVV10's structures and spins and tries no other charge, and r²SCAN+rVV10 takes HSE06's band edges.", "Across a series of dopants between the atoms in this crystal, r²SCAN+rVV10, HSE06 and DD-RSH-CAM mostly agree on the trend of the levels that all three give as values. Among 8 dopants, 18 pairs of those levels have the same charges and lie at least 5% of the gap apart in some functional, and all three put 17 of these pairs in the same order. That leaves out any level that one of them doesn't settle, on which they may agree less. On whether a dopant can turn positive, negative, both or neither anywhere in the gap, they agree for 10 of the 11 whose stable charges all three give."]}, "run_times": {"this_property": ["Our DFT code, r²SCAN DFPT permittivity and Born charges with their ground state (6 atoms, 128 k-points, further k-points of its own for the field's response): 41 s on 4 vCPUs (Intel Xeon).", "Our DFT code, RPA@r²SCAN dielectric matrix at one q-point with its ground state (6 atoms, 9 k-points, 1,113 empty bands, 150 eV screening cutoff): 21 s on 16 vCPUs (Intel Xeon).", "Our DFT code, DD-RSH-CAM single point (6 atoms, 128 k-points): 33 s on 16 vCPUs (Intel Xeon).", "Our DFT code, DD-RSH-CAM's screened stand-in single point with band energies (6 atoms, 128 k-points, bands at 3 k-points): 23 s on 16 vCPUs (AMD EPYC).", "Our DFT code, r²SCAN single point, 2 runs (6 atoms): 4 s (363 k-points) and 6 s (98 k-points) on 4 vCPUs.", "Our DFT code, r²SCAN single point with band energies, 3 runs (6 atoms): from 4 s (98 k-points, bands at 27 k-points) to 15 s (243 k-points, bands at 4 k-points) on 4 vCPUs, summing to 28 s.", "Our DFT code, HSE06 single point with band energies (6 atoms, 128 k-points, bands at 3 k-points): 21 s on 16 vCPUs (AMD EPYC).", "Our DFT code, r²SCAN DFPT Γ-point phonons, permittivity and Born charges with their ground state (6 atoms, 128 k-points, further k-points of its own for the field's response): 44 s on 4 vCPUs (AMD EPYC 9R45).", "pydefect, finite-size charge corrections, 9 runs: 2 to 3 s each on 4 vCPUs (AMD EPYC), summing to 24 s.", "Its runs, timed or not, include those on the perfect crystal, and the semilocal search for the defect's structures."]}}